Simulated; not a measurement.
{"formula": "Pd15Bi4Sb", "space_group": "P4/mmm", "property": "plasma frequency and Fermi velocity", "method": {"name": "r²SCAN", "program": "The DFT code and BoltzTraP2 26.3.1", "known_error": "In our tests on 28 metals, its plasma frequencies missed the measured ones by 13% in the median and were mostly too high, most of all in the magnets Fe and FeSn, at 1.7 and 2.6 times the measured."}, "notes": ["BoltzTraP2 interpolated the bands from 2760 irreducible k-points. The sums over the Fermi surface are at 300 K, without spin–orbit coupling. The plasma frequency is Drude's, unscreened. All electrons are taken to have one mean free path λ, which isn't calculated. Correlations that make electrons heavier are left out."], "values": {"plasma_frequency_eV": 3.99, "rms_fermi_velocity_1e5_m_per_s": 3.24, "resistivity_times_mean_free_path_1e-16_ohm_m2": 12.2, "lowest_plasma_frequency_eV": 3.63, "highest_plasma_frequency_eV": 4.16, "resistivity_times_mean_free_path_along_best_axis_1e-16_ohm_m2": 11.2, "resistivity_times_mean_free_path_along_worst_axis_1e-16_ohm_m2": 14.8}, "structure": {"cell": {"a": 4.086, "c": 20.455}, "sites": [["Pd", "1a", 0, 0, 0], ["Pd", "2e", 0, 0.5, 0.5], ["Pd", "2g", 0, 0, 0.1964], ["Pd", "2g", 0, 0, 0.399], ["Pd", "4i", 0, 0.5, 0.0947], ["Pd", "4i", 0, 0.5, 0.2983], ["Bi", "2h", 0.5, 0.5, 0.1974], ["Bi", "2h", 0.5, 0.5, 0.3992], ["Sb", "1c", 0.5, 0.5, 0]], "relaxed_in": "r²SCAN", "starting_structure": "a calculated one from the Alexandria database"}, "ground_state": {"method": "r²SCAN", "program": "dft", "energy_above_hull_meV_per_atom": 40, "magnetic_order": "none"}, "notes_on_the_results": {"notes": ["The plasma frequency is 4.16 eV in the ab plane and 3.63 along c, with a root mean square of 3.99. On their own k-mesh, these sums have 0.99 states per eV and atom at the Fermi level.", "The resistivity times λ is 11.2 × 10⁻¹⁶ Ω m² in the ab plane and 14.8 along c, with a harmonic mean of 12.2."]}, "run_times": {"this_property": ["r²SCAN single point with band energies, 18 runs (20 atoms, 128 k-points): from 19 s (bands at 40 k-points) to 4.0 min (bands at 320 k-points) on 16 vCPUs, summing to 24 min.", "BoltzTraP2, band interpolation and Boltzmann transport, 6 runs (20 atoms, 13 bands): from 5 s (40 irreducible k-points) to 64 s (2,760 irreducible k-points) on 4 vCPUs, summing to 1.8 min.", "Together these used 6.7 vCPU-hours."]}}